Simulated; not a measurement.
{"title": "La dissolved in PtAl₂", "series": ["Guests in PtAl₂, on the Al site", "Guests in PtAl₂, on the Pt site", "La in intermetallic compounds, on a host atom's site"], "method": "Plane-wave PAW DFT in our DFT code, in a neutral periodic cell of the ideal crystal, of fixed size, at 0 K, with no zero-point energy or spin–orbit coupling. The learned potential PET-OMat-S 1.0 proposed starting structures, and gives none of the values. r²SCAN relaxed them with quicker settings: a 2×2×2 k-mesh, a smearing of 0.2 eV, coarser grids, larger cores for a host's late metals, and plane waves that fade out around 390 eV. r²SCAN's energies are single points at those structures, on a 6×6×6 mesh (interpolated from a coarser one) with that cutoff at 570 eV and a search for lower electronic and magnetic states, and are extrapolated from a smearing of 0.1 eV to none. PBEsol, RPBE and optB86b-vdW gave single points on the coarse mesh, with spin only where r²SCAN has moments and with those structures stretched to each one's own lattice, and take r²SCAN's correction for the mesh.", "definitions": "A solution energy is that of putting one guest atom in the crystal, and is positive where that costs energy. The guest comes from double hexagonal close-packed La. A removed host atom goes to a reservoir at either of two limits. Each is where the host meets that pure element (face-centred cubic Pt; face-centred cubic Al) or, if that comes first, where the other element's vacancies cost nothing. Each method has its own limits, which are named as in r²SCAN. These are outer bounds, which ignore antisites, the host's other compounds and any that the guest would form. A relaxation volume is by how much the defect would swell a free crystal, from the cell's pressure. The strain energy is roughly what that swelling would take off the solution energy, and hasn't been taken off. A route's highest saddle includes the making of any vacancy, and so is its activation energy in equilibrium, along its easiest direction. Routes and sites that aren't listed aren't compared, and may be lower.", "known_errors": "These solution energies haven't been checked against measurements. In compounds, activation energies were on average 51% off the measured ones, and 9 of 10 were too high. That misses our mark for the values. In tests, a final mesh 1.6 times as dense moved 9 solution energies by 0.03 eV on average (0.9% of their size, and 0.06 eV at most). Cells of twice the size moved 15 solution energies by 0.05 eV on average (1.4% of their size, and 0.19 eV at most). VASP in our DFT code's place moved 9 solution energies by 0.01 eV on average (0.3% of their size, and 0.03 eV at most).", "doubts": ["Some of these results are doubtful; see the notes after them."], "host": {"name": "PtAl₂", "structure": "fluorite", "space_group": "Fm-3m (225)", "r²SCAN lattice constants, Å": [5.906, 5.906, 5.906], "r²SCAN bulk modulus, GPa": 141, "supercell": "96 sites, at least 11.81 Å from their images", "formation energy, eV per atom": {"r²SCAN": -0.97, "PBEsol": -0.87, "RPBE": -0.88, "optB86b-vdW": -0.88}, "r²SCAN mean Bader charges, e": {"Pt": -4.03, "Al": 2.02}, "r²SCAN chemical potentials, in eV from the pure elements'": {"Pt-rich": {"Pt": 0.0, "Al": -1.45}, "Al-rich": {"Pt": -2.9, "Al": 0.0}}}, "sites": {"on the Pt site": {"solution energy, eV": {"against pure Pt": {"r²SCAN": 3.71, "PBEsol": 3.45, "RPBE": 3.5, "optB86b-vdW": 3.67}, "Pt-rich": {"r²SCAN": 3.71, "PBEsol": 3.45, "RPBE": 3.5, "optB86b-vdW": 3.67}, "Al-rich": {"r²SCAN": 0.81, "PBEsol": 0.85, "RPBE": 0.86, "optB86b-vdW": 1.02}}, "agreement": "r²SCAN, PBEsol, RPBE and optB86b-vdW put its value against pure Pt from 3.45 to 3.71 eV, a spread of 7% of r²SCAN's value.", "in r²SCAN": {"guest's nearest atoms' distances, Å": {"Pt": [2.84, 3.53, 3.54, 3.56, 3.56], "Al": [3.21, 3.21, 3.22, 3.22, 3.5, 3.52]}, "guest's Bader charge, e": 1.47, "guest's Bader volume, Å³": 23.4, "guest's moment, μB": 0.0, "relaxation volume, Å³": 9.0, "those distances in the perfect crystal, Å": {"Al": [2.56, 2.56, 2.56, 2.56, 2.56, 2.56, 2.56, 2.56]}, "guest's distance from the site, Å": 1.6, "largest move of a host atom, Å": 2.18, "strain energy of the fixed cell, eV": 0.02, "atoms around the guest (x y z from it, Å)": "Pt -0.01 -2.02 -2.00; Al 1.59 2.76 -0.43; Al 1.58 -0.43 2.76; Al -1.62 2.75 -0.42; Al -1.61 -0.43 2.75; Al -2.67 -1.61 -1.60; Al 2.67 -1.63 -1.62; Pt 2.87 1.03 -1.78"}}, "on the Al site": {"solution energy, eV": {"against pure Al": {"r²SCAN": 1.52, "PBEsol": 1.44, "RPBE": 1.32, "optB86b-vdW": 1.41}, "Pt-rich": {"r²SCAN": 0.07, "PBEsol": 0.14, "RPBE": 0.0, "optB86b-vdW": 0.08}, "Al-rich": {"r²SCAN": 1.52, "PBEsol": 1.44, "RPBE": 1.32, "optB86b-vdW": 1.41}}, "agreement": "r²SCAN, PBEsol, RPBE and optB86b-vdW put its value against pure Al from 1.32 to 1.52 eV, a spread of 13% of r²SCAN's value.", "in r²SCAN": {"guest's nearest atoms' distances, Å": {"Pt": [2.76, 2.76, 2.76, 2.76], "Al": [3.15, 3.15, 3.15, 3.15, 3.15, 3.15]}, "guest's Bader charge, e": 1.36, "guest's Bader volume, Å³": 20.3, "guest's moment, μB": 0.0, "relaxation volume, Å³": 21.6, "those distances in the perfect crystal, Å": {"Pt": [2.56, 2.56, 2.56, 2.56], "Al": [2.95, 2.95, 2.95, 2.95, 2.95, 2.95]}, "guest's distance from the site, Å": 0.0, "largest move of a host atom, Å": 0.2, "strain energy of the fixed cell, eV": 0.12, "atoms around the guest (x y z from it, Å)": "Pt -1.59 -1.59 1.59; Pt 1.59 1.59 1.59; Pt -1.59 1.59 -1.59; Pt 1.59 -1.59 -1.59; Al 0.00 0.00 -3.15; Al -3.15 0.00 0.00; Al 0.00 -3.15 0.00; Al 0.00 0.00 3.15; Al 0.00 3.15 0.00; Al 3.15 0.00 0.00"}}}, "compared": {"Pt-rich": {"lowest of these sites": {"r²SCAN": "Al site", "PBEsol": "Al site", "RPBE": "Al site", "optB86b-vdW": "Al site"}, "each route's highest saddle over the guest on its lowest site, or in a pair with a vacancy where that lies lower, eV": {"by Al vacancies": {"r²SCAN": 1.47, "PBEsol": 1.56, "RPBE": 1.3, "optB86b-vdW": 1.48}}, "such a pair's depth under the lowest site, with its vacancy paid for and with no clusters, eV": {"on Al sites": {"r²SCAN": 0.56, "PBEsol": 0.43, "RPBE": 0.46, "optB86b-vdW": 0.39}}}, "Al-rich": {"lowest of these sites": {"r²SCAN": "Pt site", "PBEsol": "Pt site", "RPBE": "Pt site", "optB86b-vdW": "Pt site"}, "each route's highest saddle over the guest on its lowest site, eV": {"by Al vacancies": {"r²SCAN": 3.08, "PBEsol": 3.02, "RPBE": 2.62, "optB86b-vdW": 2.81}}}}, "notes_on_the_results": {"doubts": ["In r²SCAN the guest and a vacancy on the Al sites still attract by 0.25 eV when 5.11 Å apart. If that comes from the cell's size, that site's solution, binding and activation energies are off by up to as much.", "The route by Al vacancies has doubts, which its own record lists."]}, "run_times": ["r²SCAN relaxation of the perfect supercell, in our DFT code (96 atoms): 54 s on 16 vCPUs (Intel Xeon).", "r²SCAN single points at the full cutoff, on the fine mesh with a search for lower electronic states, and on the coarse mesh, in our DFT code, 3 runs (96 atoms): 28 to 37 s each on one H100.", "single points in PBEsol, RPBE, optB86b-vdW, in our DFT code, 3 runs (96 atoms): 10 to 12 s each on one H100.", "relaxations of a reference crystal or molecule in each functional, in our DFT code, 8 runs (1 to 4 atoms): 6 to 107 s each on 8 vCPUs (AMD EPYC, Intel Xeon).", "a search for single sites' forms with the learned potential PET-OMat-S 1.0, which only proposes structures, 2 runs (96 atoms): 46 to 73 s each on 4 vCPUs (AMD EPYC).", "r²SCAN relaxations of one site, in our DFT code, 2 runs (96 atoms): 88 to 113 s each on 8 vCPUs (AMD EPYC 9755, Intel Xeon Platinum 8488C)."]}